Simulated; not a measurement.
{"formula": "Y4NiRh", "space_group": "C2/c", "property": "electric field gradients and quadrupole couplings", "method": {"name": "r²SCAN", "program": "our DFT code", "known_error": "In our tests on 74 crystals, 83 quadrupole couplings of various elements lay typically 10% from the measured ones, and within 25% four times in five, though small ones can be far off."}, "notes": ["The gradients are for atoms at rest. Vzz is the tensor's principal value of largest size. A coupling is the size of eQVzz/h, for the isotope's tabulated quadrupole moment Q (Stone, IAEA, INDC(NDS)-0833, 2021). A site's number counts its element's sites in the structure's order.", "The gradient at Ni is less sure than the known error says. In our repeats of gradients over 0.3 × 10²¹ V/m² that passed our other checks, our DFT code's and VASP's sizes differed by over a quarter at 17 of 48 sites of Ni and 12 of 44 of Ir, against 4% of all others."], "caution": "Some of these results are doubtful; see the notes after them.", "values": {"sites": {"Y1": {"Vzz_1e21_V_per_m2": -3.02, "asymmetry": 0.7}, "Y2": {"Vzz_1e21_V_per_m2": 5.74, "asymmetry": 1.0}, "Ni": {"Vzz_1e21_V_per_m2": 5.14, "asymmetry": 0.71, "Vzz_axis": "at 25° to its shortest bond (to Y)", "isotope": "61Ni", "quadrupole_coupling_size_MHz": 20.2, "highest_NQR_line_MHz": 10.9}, "Rh": {"Vzz_1e21_V_per_m2": 7.01, "asymmetry": 0.69}}}, "structure": {"cell": {"a": 8.857, "b": 13.266, "c": 6.328, "beta": 126.37}, "sites": [["Y", "8f", 0.1371, 0.1811, 0.1098], ["Y", "8f", 0.2037, 0.4383, 0.2679], ["Ni", "4e", 0, 0.9969, 0.25], ["Rh", "4e", 0, 0.6372, 0.25]], "relaxed_in": "r²SCAN", "starting_structure": "a calculated one from the Alexandria database"}, "ground_state": {"method": "r²SCAN", "program": "our DFT code", "energy_above_hull_meV_per_atom": 68, "magnetic_order": "none"}, "notes_on_the_results": {"notes": ["By Löwdin's projections, Ni's d orbitals hold 8.87 electrons, and dxy + dx²−y² − (dxz + dyz)/2 − dz² is 0.00, with z along the axis of Vzz. These counts move charge from anions to cations, so they compare only between sites with like neighbours, and to about 0.03 electron. A positive imbalance makes Vzz more positive, but uneven p orbitals, which aren't counted, often outweigh it.", "At Y1, Y2 and Rh, a coarser mesh of k-points may change the gradient by up to a quarter, or by 0.04 × 10²¹ V/m² where it is small.", "Where the asymmetry is near 1, Vzz's sign and axis say little."]}, "run_times": {"this_property": ["Our DFT code, r²SCAN single point with electric field gradients, 2 runs (12 atoms): 34 s (320 k-points) and 37 s (660 k-points) on 16 vCPUs.", "Our DFT code, r²SCAN single point (12 atoms, 320 k-points): 24 s on 16 vCPUs (AMD EPYC).", "Together these used 25 vCPU-minutes."]}}